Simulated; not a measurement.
{"formula": "CaAu6Zn6", "space_group": "Immm", "property": "plasma frequency and Fermi velocity", "method": {"name": "r²SCAN", "program": "The DFT code and BoltzTraP2 26.3.1", "known_error": "In our tests on 28 metals, its plasma frequencies missed the measured ones by 13% in the median and were mostly too high, most of all in the magnets Fe and FeSn, at 1.7 and 2.6 times the measured."}, "notes": ["BoltzTraP2 interpolated the bands from 1220 irreducible k-points. The sums over the Fermi surface are at 300 K, without spin–orbit coupling. The plasma frequency is Drude's, unscreened. All electrons are taken to have one mean free path λ, which isn't calculated. Correlations that make electrons heavier are left out."], "caution": "The crystal's structure or ground state is in some doubt; see the notes after the results.", "structure": {"cell": {"a": 5.191, "b": 8.985, "c": 9.297}, "sites": [["Ca", "2a", 0, 0, 0], ["Au", "4g", 0, 0.3366, 0], ["Au", "4i", 0, 0, 0.3429], ["Au", "4j", 0.5, 0, 0.1801], ["Zn", "4h", 0, 0.2622, 0.5], ["Zn", "8k", 0.25, 0.25, 0.25]], "relaxed_in": "r²SCAN", "starting_structure": "a calculated one from the Alexandria database"}, "values": {"plasma_frequency_eV": 5.82, "rms_fermi_velocity_1e5_m_per_s": 9.02, "resistivity_times_mean_free_path_1e-16_ohm_m2": 13.7, "lowest_plasma_frequency_eV": 5.46, "highest_plasma_frequency_eV": 6.36, "resistivity_times_mean_free_path_along_best_axis_1e-16_ohm_m2": 12.0, "resistivity_times_mean_free_path_along_worst_axis_1e-16_ohm_m2": 14.8}, "ground_state": {"method": "r²SCAN", "program": "dft", "energy_above_hull_meV_per_atom": 0, "magnetic_order": "none"}, "notes_on_the_results": {"notes": ["The plasma frequency is 6.36 eV along b, 5.59 along c and 5.46 along a, with a root mean square of 5.82. On their own k-mesh, these sums have 0.27 states per eV and atom at the Fermi level.", "The resistivity times λ is 12.0 × 10⁻¹⁶ Ω m² along b, 14.7 along a and 14.8 along c, with a harmonic mean of 13.7.", "The remaining notes are on the crystal's structure and ground state.", "Learned potentials relaxed some other structures of this formula and put them higher, and DFT didn't calculate them, so one may still be lower."]}, "run_times": {"this_property": ["r²SCAN single point with band energies, 8 runs (13 atoms, 256 k-points): from 14 s (bands at 71 k-points) to 44 s (bands at 610 k-points) on 16 vCPUs (AMD EPYC), summing to 3.6 min.", "BoltzTraP2, band interpolation and Boltzmann transport, 4 runs (13 atoms, 6 bands): from 10 s (71 irreducible k-points) to 14 s (1,220 irreducible k-points) on 4 vCPUs (AMD EPYC), summing to 47 s.", "Together these used 60 vCPU-minutes."]}}